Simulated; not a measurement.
{"step": "CH3CH2CH3* → CH3CH2CH2* + H*", "face": "NiSi₂(111)", "about": "Part of a network of reactions for the thermal atomic layer deposition of NiSi2 on itself. The slab was cut from the crystal at rev-vdW-DF2's lattice (a = 5.437 Å), and is 10.9 Å thick, with its lowest 50% of atoms held and Si outermost. In rev-vdW-DF2 it had the lowest surface energy of 18 endings of 9 low-index faces that aren't polar, each in its smallest cell, at chemical potentials midway between those of the film's equilibria with its two neighbouring solids. In rev-vdW-DF2's tests of this slab with Cl, CO and an adatom, a finer k-mesh than the energies' moved an energy of adsorption by up to 0.02 eV (2.5%), a wider cell (where the site was the same) by 0.009 eV (1.1%), and more held layers by 0.01 eV (1.2%), where the percentages are of those energies' mean size.", "method": "Plane-wave PAW DFT in our DFT code. rev-vdW-DF2 made the structures and vibrations, from starts that learned potentials proposed, and r²SCAN+rVV10, optB88-vdW and RPBE are single points on those structures. optB88-vdW is close kin to rev-vdW-DF2, so their agreement shows little, and RPBE has no dispersion, so it binds large fragments too weakly. A star marks what is adsorbed. Each fragment is alone in its cell on a clean face, where a film that grows is crowded and rough. Energies are electronic, with no zero-point energy unless they say so. The slab is Ni36Si72, with its lowest 54 atoms held, in a cell of 1.15 nm² by 30 Å, with a dipole correction. Its k-mesh is 2×2 shifted for structures and 3×3 shifted for energies, which are extrapolated from a Gaussian smearing of 0.2 eV. Each energy had a search for lower electronic states. rev-vdW-DF2's also tested for a magnet, and the other methods have spin only where it found one. Wavenumbers are with the slab held still, so by the reduced mass the stretch of a bond to one of its atoms is too low, by up to about half where that atom is much the lighter. Reactants and products are each at their lowest found, and apart, from runs that aren't among those timed here. Free molecules and solids were relaxed in rev-vdW-DF2 too, in cells and meshes of their own, and each method has one cutoff for them and the slab. Atoms count as bonded within 1.22 times the sum of their covalent radii plus 0.1 Å, and hollows of different stacking aren't told apart.", "search": "The learned potential PET-MAD began 18 scans and 40 guesses with the bonds half made, and refined the lowest, which it also tried at 24 other places. Another learned potential climbed from 32 copies of the lowest tops. DFT tried 4 of the lowest paths, and a lower one may exist. Moves between sites and conformers are taken to be faster than the step. One calculator jumped between all these structures, which is the likely cause of any warning on its trajectory's energy.", "known_errors": ["Against 15 barriers of small molecules on Ru, Rh, Ir and NiAl, derived from measurements (three are those of functionals that match molecular beams, one of them RPBE), the mean absolute error was 0.41 eV (46% of the mean size) in rev-vdW-DF2, 0.50 (55%) in r²SCAN+rVV10, 0.35 (39%) in optB88-vdW and 0.16 (18%) in RPBE. On average rev-vdW-DF2 put the 7 from the gas 0.56 eV (77%) too low, the 5 splittings on the surface 0.29 eV (31%) too low and the 3 recombinations 0.28 eV (22%) too high. In rev-vdW-DF2, 29 differences between them of over 0.2 eV (0.87 on average) were 58% off, and 86% had the right sign. So rev-vdW-DF2 missed our pass mark (0.2 eV and 25%, with differences under 50% off and 85% right in sign). RPBE met it. Trends between faces are barely tested. No measured case had a halogen, a precursor or a large ligand, or was on Mo or a silicide.", "A random 162 steps were searched again on PET-MAD alone, about three times as hard and from another seed. In rev-vdW-DF2 its top was over 0.1 eV lower (about 14% of a typical barrier) in 24, and that much higher in 11. Only 10 of the lower ones were converged saddles that lead to the products, and those were at most 0.5 eV lower.", "As a test of the program alone, VASP made r²SCAN+rVV10 single points on the same structures for 1099 steps of smaller fragments without spin. Its barriers differed from our DFT code's by a mean 0.004 eV (0.6% of their mean size), and by at most 0.03."], "outcome": "The top is a saddle that was converged on DFT's forces, with a negative curvature along its mode. DFT relaxations from its two sides gave the structures before and after it. Those could stop at 0.05 eV/Å, so either may be a shelf and no true minimum.", "top_above_the_reactants_eV": {"rev-vdW-DF2": 1.56, "r²SCAN+rVV10": 1.52, "optB88-vdW": 1.67, "RPBE": 1.75, "range": "0.23 eV, 14% of their mean size (0.15 eV without RPBE)"}, "top_above_the_free_molecule_eV": {"rev-vdW-DF2": 1.28, "r²SCAN+rVV10": 1.23, "optB88-vdW": 1.3, "RPBE": 1.9, "range": "0.67 eV, 47% of their mean size (0.07 eV without RPBE)", "signs": "agree"}, "reaction_energy_eV": {"rev-vdW-DF2": -0.38, "r²SCAN+rVV10": -0.6, "optB88-vdW": -0.37, "RPBE": -0.21, "range": "0.39 eV, 100% of their mean size (0.23 eV without RPBE)", "signs": "agree"}, "rates": {"about": "By transition-state theory, at kT/h over the highest in free energy of the top and the two sides, with no tunnelling, diffusion or count of equivalent paths. Where two fragments meet, a constant is per site, and is to be multiplied by both coverages. The adsorbate's atoms vibrate harmonically on a rigid slab, with imaginary modes and those under 50 cm⁻¹ raised to that, which understates the entropy of what is loosely bound.", "°C": [200, 300, 400], "forward": {"rev-vdW-DF2_zero_point_change_to_the_top_eV": -0.15, "rev-vdW-DF2_prefactor_over_the_top_at_300_°C_per_s": "7.8e+11", "log10_rate_constant_per_s": {"rev-vdW-DF2": [-3.2, -0.6, 1.3], "r²SCAN+rVV10": [-2.8, -0.2, 1.6], "optB88-vdW": [-4.3, -1.5, 0.5], "RPBE": [-5.2, -2.2, -0.1], "range": [2.4, 2.0, 1.7], "range_without_RPBE": [1.5, 1.3, 1.1]}}, "backward": {"rev-vdW-DF2_zero_point_change_to_the_top_eV": -0.05, "rev-vdW-DF2_prefactor_over_the_top_at_300_°C_per_s": "1.2e+13", "log10_rate_constant_per_s": {"rev-vdW-DF2": [-7.1, -3.5, -1.0], "r²SCAN+rVV10": [-9.1, -5.1, -2.4], "optB88-vdW": [-8.1, -4.4, -1.7], "RPBE": [-7.2, -3.6, -1.1], "range": [2.0, 1.6, 1.4], "range_without_RPBE": [2.0, 1.6, 1.4]}}, "from_the_gas": {"about": "Of an ideal gas that is trapped at every collision, and then either leaves or takes this step, on 15 sites a nm².", "collisions_per_site_and_s_at_10_Pa": [12000.0, 11000.0, 10000.0], "log10_chance_per_collision": {"rev-vdW-DF2": [-15.8, -13.5, -11.8], "r²SCAN+rVV10": [-15.3, -13.1, -11.5], "optB88-vdW": [-16.1, -13.7, -12.0], "RPBE": [-22.5, -19.0, -16.5], "range": [7.2, 5.9, 5.0], "range_without_RPBE": [0.8, 0.6, 0.5]}}}, "in_rev-vdW-DF2": {"apart": {"CH3CH2CH3*": "no bond to the slab", "CH3CH2CH2*": "C to 1 Si", "H*": "H to 1 Si"}, "along_the_path": {"before": {"eV_against_the_top_on_the_structures_mesh": -1.49, "parting_C1–H3_Å": 1.1, "bonded": "no bond to the slab"}, "top": {"eV_against_the_top_on_the_structures_mesh": 0.0, "parting_C1–H3_Å": 1.47, "bonded": "C to 1 Si; H to 1 Si"}, "after": {"eV_against_the_top_on_the_structures_mesh": -1.17, "parting_C1–H3_Å": 2.44, "bonded": "C to 1 Si; H to 1 Ni and 1 Si"}}, "at_the_top": {"bonds_to_the_slab_Å": {"C1–Si(s)": [2.17], "H3–Si(s)": [1.66]}, "own_bonds_Å": {"C1–C5": 1.52, "C5–C8": 1.53}, "bader_charge_e": -0.32, "bader_charges_e": {"C1": -0.36, "C5": 0.06, "C8": 0.04}, "work_function_eV": {"clean": 4.74, "with_it": 4.2}, "largest_move_of_a_slab_atom_Å": 0.08, "wavenumbers_cm-1": "1253i 43 52 71 127 186 222 250 468 645 712 817 877 974 1020 1056 1109 1184 1278 1306 1361 1370 1427 1446 1452 1560 2903 2915 2940 2950 2975 3008 3014", "structure_Å": "C1 0.00 0.00 2.09; H2 0.23 1.03 2.41; H3 -0.81 0.46 0.96; H4 0.93 -0.59 2.19; C5 -1.14 -0.67 2.84; H6 -1.40 -1.62 2.34; H7 -2.05 -0.03 2.78; C8 -0.79 -0.93 4.30; H9 -1.63 -1.39 4.83; H10 0.08 -1.60 4.38; H11 -0.53 0.01 4.83; Si(s) 0.30 -0.26 -0.05"}}, "notes": ["In RPBE the reactant lies above the free molecule at this structure, so that method's rates here mean little.", "No barrier was sought between the gas and its adsorbed state."], "run_times": ["a search for a fragment's poses with the learned potential PET-MAD (119 atoms): 930 s on 16 vCPUs (AMD EPYC).", "a search for a step's saddles with the learned potential PET-MAD (119 atoms): 2,231 s on 16 vCPUs (AMD EPYC).", "rev-vdW-DF2 search for a saddle and its ends in our DFT code, with the learned potential PET-MAD choosing the steps, 2 runs (119 atoms): 1,226 to 1,290 s each on 16 vCPUs (AMD EPYC, Intel Xeon).", "rev-vdW-DF2 relaxation of a slab in our DFT code (108 atoms): 33 s on 16 vCPUs (AMD EPYC).", "rev-vdW-DF2 single point on a slab in our DFT code, with a search for lower electronic states, 3 runs (108 to 119 atoms): 26 to 335 s each on 16 vCPUs (AMD EPYC).", "r²SCAN+rVV10 single point on a slab in our DFT code, with a search for lower electronic states, 2 runs (108 to 119 atoms): 154 to 205 s each on 16 vCPUs (AMD EPYC).", "optB88-vdW single point on a slab in our DFT code, with a search for lower electronic states, 2 runs (108 to 119 atoms): 47 to 87 s each on 16 vCPUs (AMD EPYC).", "RPBE single point on a slab in our DFT code, with a search for lower electronic states, 2 runs (108 to 119 atoms): 34 to 54 s each on 16 vCPUs (AMD EPYC).", "searches for saddles and their ends with a learned potential, and not DFT (119 atoms): 20 s on one shared H100.", "rev-vdW-DF2 force constants of an adsorbate by finite differences in our DFT code, 2 runs (119 atoms): 471 to 784 s each on 16 vCPUs (AMD EPYC)."]}